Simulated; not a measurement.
{"title": "A matched pair for the selective deposition of Co: CoCp(CO)₂, with no inhibitor, on W(110) and on SiO₂", "precursor": "CoCp(CO)₂ [dicarbonyl(cyclopentadienyl)cobalt]", "co-reactant": "H₂ [hydrogen]", "series": ["Selective deposition: CoCp(CO)₂ [dicarbonyl(cyclopentadienyl)cobalt], with no inhibitor, on two surfaces. The first is each member in turn, and the second is amorphous SiO₂ with 4.1 OH per nm²", "Selective deposition: each precursor, with no inhibitor, on two surfaces. The first is bare W(110), and the second is amorphous SiO₂ with 4.1 OH per nm²"], "method": "Plane-wave PAW DFT, on periodic slabs. Learned potentials quenched any glass and proposed the poses and paths, and r²SCAN+rVV10 refined the lowest, so it gives the structures, bond lengths and charges. The other functionals' energies are single points on those structures, with hybrids only where the slab has a gap. A lower pose or path may exist, and only a few sorts of first reaction were searched.", "known_errors": "Such calculations failed our test of whether they predict a measured selectivity. A kinetic rule, which we fixed beforehand, turned their energies into a call of growth on one surface, on the other, or with no selectivity. It was right for 22 of 50 published cases (44%), where always saying “no selectivity” is right for 25. Of the 25 selective cases it got 6 and had 3 backwards, and it called 9 of the other 25 selective. Where all the functionals agreed it was right for 19 of 38. On 24 further cases it got 11, as does that same guess. This tests the slabs, the energies and that rule together, and says nothing of any one energy's accuracy. The simpler comparisons of rates that are given here weren't tested themselves, and neither they nor the methods' agreement should be read as a forecast of whether or where a film grows. Each surface is one small, ideal patch, which is taken to stay as it is. A rate is that of the most reactive site that was found, however scarce, so a face with few such sites can seem as reactive as one with many. Steps, grain boundaries, dirt, later reactions, the precursor's decomposition in the gas and the growth of nuclei are left out, so a ratio of first steps' rates isn't a film's selectivity. This method's transition states missed our check against measurements: r²SCAN+rVV10 put 18 of 19, mostly of small molecules on silicon and metals, lower against the gas than experiments do, and was off by 0.38 eV on average (76% of their mean size, or 3.7 decades in a rate at 250 °C), and rev-vdW-DF2 by 0.30 eV (59%). A second check judged r²SCAN+rVV10's mean errors by pass marks that we fixed beforehand. Its measurements are mostly of small molecules, and its desorptions mostly of weakly bound ones, near 200 K. The 55 free-energy barriers to desorption from metals were 22% off, mostly too high, which passes, but is no better than guessing one value for all (rev-vdW-DF2 was 30% off, mostly too low, and misses). Without Au and Ag r²SCAN+rVV10's error is 32%, which would miss. The 31 on bare oxides and graphite were 18% off, which passes (rev-vdW-DF2 was 29% off, and misses). The 20 prefactors of desorption were 1.5 decades off, mostly too high, which only just passes, but is no better than guessing one value for all. The 16 free-energy barriers to a first reaction on metals were 26% off, mostly too low, which misses (rev-vdW-DF2 was 26% off, mostly too low, and misses). The 14 free-energy barriers to a layer's decomposition on metals were 51% off, mostly too high, which misses, and is no better than guessing one value for all (rev-vdW-DF2 was 50% off, and misses). The worst was four times too high, in a perfect layer that left its fragments no free site, and 3 more layers gave no value. The 10 chances that a precursor reacts at a collision were 4.2 decades off, too high in 8, which misses, and is no better than guessing one value for all (rev-vdW-DF2 was 4.0 decades off, too high in 8, and misses). About half of those references are our estimates from the dose that saturates a face, whereas the calculation is for its best site. The 12 chances that H₂ or CH₄ reacts at a collision with a metal were 1.6 decades off, too high in 12, which passes (rev-vdW-DF2 was 1.0 decades off, too high in 10, and passes). The 43 full layers' densities were 27% off, which misses. On metals the outcome was right for 42 of 43 molecules that react on heating, and 18 of 27 that leave whole, which misses. Another 5 of its slowest cases hadn't ended. No rate was checked for a precursor of Mo, Ru or Hf, on a native oxide, or for any precursor on a layer. The SiO₂ slab isn't in its lowest form. The values here count from the slab as it was prepared, unless they say otherwise.", "definitions": "Energies are electronic ones, in eV, with no zero-point term. A binding energy, a top and a reaction energy count from the surface and the molecule apart, and are negative where they lie lower. A reaction's top is its highest saddle, or what stands in for one, and its products may lie higher still. Its barrier is that top above the whole molecule's bound state, as it's given. No barrier was searched between that state and the gas or a path's start, so the desorption barrier is taken as the binding's size. A reaction's values are those of the site where its path was followed, and its product may lie lower at another. A table of the fastest reaction's rates takes each method's own fastest at each temperature. A star marks what is bound to the surface, and ·H a molecule or ligand that has taken up a hydrogen.", "rates": {"about": "Rates are by transition-state theory, from each named method's energies on r²SCAN+rVV10's structures, with a value for each temperature. The spread is the range of the methods' logarithms. rev-vdW-DF2 and optB88-vdW are close kin, so their agreement shows little. Gases are ideal, with their translation, rigid rotation, symmetry number and spin. Calculated vibrations are r²SCAN+rVV10's harmonic ones, of the whole molecule and of the surface's light atoms that it engages. A small imaginary one counts as real, and any under 50 cm⁻¹ is raised to that. Estimated vibrations come from a rule of ours, which turns a gas's rigid motions into soft vibrations and is fitted to calculated ones, so their prefactors are only typical ones. On 919 calculated states, most of them outside that fit, it misses the free energy's thermal part by 12% on average (about 13-fold in a rate at 280 °C), and by far more with bulky ligands, so it's shifted to match a like calculated state where there is one. Where H₂ meets a precursor's fragment, the estimate for a top or an added product is instead the median of the like calculated ones, which misses those by 7% on average. Every site is taken to cover 0.2 nm², to match the calculated one, to ignore its neighbours and to trap each molecule that strikes it while it's empty. Desorption follows from that by detailed balance. “At once” marks a constant over kT/h, about 10¹³ s⁻¹, where this theory fails and no spread is given. A reaction's rate is how fast an unreacted site is converted for good, if that were its only reaction. A product can fall back until its by-product leaves, or until a further step uses it up, which is assumed to take a second. Only the time that a site spends unreacted is counted, so a rate can exceed that step's. A reaction with no barrier, whose product lies below the bound molecule, is taken straight from the gas, with no wait as that molecule, so its rate is an upper limit. An H atom that splits off an arriving molecule on a metal is assumed not to return. The rate includes the wait for a molecule, so it can't exceed the collisions, and methods that all reach that limit may still differ on the barrier. Tunnelling, other conformers and a weakly bound molecule's free gliding are left out, so the spread isn't the whole error. These are single steps on an ideal face, and not rates of growth.", "celsius": [150, 250, 350], "pressures_Pa": {"co-reactant": 100}}, "surfaces": {"W(110)": {"is": "bare W(110)", "work_function_eV": {"r²SCAN+rVV10": 4.99}}, "SiO₂": {"is": "amorphous SiO₂ with 4.1 OH per nm²", "note": "This is one patch of 1.5 nm² of one glass, whose sites differ from each other and from other patches'. It has strained small rings, and hollows about 5 Å deep.", "slab's_band_edges_from_the_vacuum_eV": {"r²SCAN+rVV10": {"highest_filled": -8.15, "lowest_empty": -1.93}, "HSE06-D3(BJ)": {"highest_filled": -9.09, "lowest_empty": -1.75}}}}, "precursor_on_the_clean_surfaces": {"W(110)": {"cell": "1.13 nm², 64 atoms before the gas, 3×3 k-points and 540 eV", "doubts": ["Some of these results are doubtful; see the notes after them."], "whole_molecule": {"held_by": "3 bonds between its Co and the face's W, 14 bonds between its C and the face's W and 2 bonds between its O and the face's W", "shortest_distances_Å": {"its Co to the face's W": 2.49, "its C to the face's W": 2.14}, "its_most_stretched_bond": "Co–C, by 110%", "bader_charge_of_the_bound_molecule_e": -3.18, "binding_energy_eV": {"r²SCAN+rVV10": -5.09, "rev-vdW-DF2": -4.52, "optB88-vdW": -4.13, "spread": "0.96 eV (19%)"}, "vibrations": "calculated", "desorption": {"log10_prefactor_per_second_at_250_C": 20.1, "log10_rate_constant_per_second": {"r²SCAN+rVV10": [-42.3, -30.3, -22.3], "rev-vdW-DF2": [-35.5, -24.8, -17.7], "optB88-vdW": [-30.9, -21.1, -14.5], "spread": [11.4, 9.2, 7.8]}}}, "fastest_reaction_by_r²SCAN+rVV10_at_250_C": {"equation": "CoCp(CO)₂ → Co(C₅H₅)(CO)* + CO*", "doubts": ["Some of these results are doubtful; see the notes after them."], "sort": "scission of its Co–CO bond", "bader_charge_of_the_gas's_atoms_at_its_end_e": -2.36, "reaction_energy_eV": {"r²SCAN+rVV10": -5.42, "rev-vdW-DF2": -4.77, "optB88-vdW": -4.57, "spread": "0.85 eV (16%)"}, "vibrations": "calculated", "notes_on_the_results": {"doubts": ["No barrier was found on the path to its product, so its rate is an upper limit.", "Its reaction energy is that of a lower form of the product, to which no way was calculated."]}}, "log10_rate_of_the_fastest_reaction_per_site_per_second": {"r²SCAN+rVV10": [4.3, 4.2, 4.2], "rev-vdW-DF2": [4.3, 4.2, 4.2], "optB88-vdW": [4.3, 4.2, 4.2], "spread": [0.0, 0.0, 0.0]}, "other_reactions": [{"equation": "CoCp(CO)₂ → C₇H₄CoO₂* + H*, by C–H scission", "r²SCAN+rVV10": {"reaction_energy_eV": -5.31}}], "notes_on_the_results": {"doubts": ["The bound molecule has a bond far longer than in the gas (Co–C, by 110%), so it's only loosely called whole. Its binding, and the barriers that count from it, are those of a molecule that has already opened or partly come apart."]}}, "SiO₂": {"cell": "1.45 nm², 101 atoms before the gas, 1×1 k-points and 540 eV", "whole_molecule": {"held_by": "1 hydrogen bond between its O and the face's H", "shortest_distances_Å": {"its O to the face's H": 2.02}, "bader_charge_of_the_bound_molecule_e": 0.07, "binding_energy_eV": {"r²SCAN+rVV10": -0.98, "rev-vdW-DF2": -0.83, "optB88-vdW": -1.13, "HSE06-D3(BJ)": -0.95, "ωB97M-V": -1.0, "spread": "0.30 eV (31%)"}, "vibrations": "calculated", "desorption": {"log10_prefactor_per_second_at_250_C": 17.5, "log10_rate_constant_per_second": {"r²SCAN+rVV10": [7.2, 9.2, 10.5], "rev-vdW-DF2": [9.1, 10.7, 11.8], "optB88-vdW": [5.5, 7.8, 9.3], "HSE06-D3(BJ)": [7.6, 9.5, 10.8], "ωB97M-V": [7.0, 9.1, 10.4], "spread": [3.6, 2.9, 2.5]}}}, "fastest_reaction_by_r²SCAN+rVV10_at_250_C": {"equation": "O–H* + CoCp(CO)₂ → O–Co(CO)₂* + CpH", "doubts": ["Some of these results are doubtful; see the notes after them."], "sort": "exchange of its C₅H₅ with the face's O–H", "lengths_at_its_top_Å": {"O–H, parting": 3.62, "H–C, forming": 1.1, "Co–O, forming": 2.19}, "barrier_eV": {"rev-vdW-DF2": 1.98, "optB88-vdW": 1.92, "HSE06-D3(BJ)": 1.99, "ωB97M-V": 2.04}, "vibrations": "calculated", "log10_prefactor_per_second_at_250_C": 13.1, "notes_on_the_results": {"doubts": ["Another proposed path, which might be lower, came to nothing in DFT."]}}, "log10_rate_of_the_fastest_reaction_per_site_per_second": {"rev-vdW-DF2": [-14.2, -11.5, -9.7], "optB88-vdW": [-9.9, -8.1, -6.8], "HSE06-D3(BJ)": [-12.9, -10.5, -8.9], "ωB97M-V": [-11.6, -7.9]}, "other_reactions": [{"equation": "CoCp(CO)₂ → Co(C₅H₅)(CO)* + CO"}]}}, "co_reactant_on_the_clean_surface": {"W(110)": {"cell": "1.13 nm², 64 atoms before the gas, 3×3 k-points and 510 eV", "doubts": ["Some of these results are doubtful; see the notes after them."], "whole_molecule": {"held_by": "2 bonds between its H and the face's W", "shortest_distances_Å": {"its H to the face's W": 1.87}, "its_most_stretched_bond": "H–H, by 21%", "bader_charge_of_the_bound_molecule_e": -0.18, "binding_energy_eV": {"r²SCAN+rVV10": -0.57, "rev-vdW-DF2": -0.42, "optB88-vdW": -0.35, "spread": "0.22 eV (39%)"}, "vibrations": "calculated", "desorption": {"log10_prefactor_per_second_at_250_C": 14.7, "log10_rate_constant_per_second": {"r²SCAN+rVV10": [8.5, 9.7, 10.5], "rev-vdW-DF2": [10.3, 11.7], "optB88-vdW": [11.8, 12.3]}}}, "fastest_reaction_by_r²SCAN+rVV10_at_250_C": {"equation": "H₂ → H* + H*", "sort": "scission of its H–H bond", "lengths_at_its_top_Å": {"H–H, parting": 1.04}, "bader_charge_of_the_gas's_atoms_at_its_end_e": -0.98, "barrier_eV": {"r²SCAN+rVV10": 0.03, "rev-vdW-DF2": 0.04, "optB88-vdW": 0.05, "spread": "0.02 eV"}, "top_eV": {"r²SCAN+rVV10": -0.55, "rev-vdW-DF2": -0.38, "optB88-vdW": -0.3, "spread": "0.25 eV (45%)"}, "reaction_energy_eV": {"r²SCAN+rVV10": -1.77, "rev-vdW-DF2": -1.44, "optB88-vdW": -1.34, "spread": "0.43 eV (24%)"}, "vibrations": "calculated"}, "log10_rate_of_the_fastest_reaction_per_site_per_second": {"r²SCAN+rVV10": [6.3, 6.2, 6.2], "rev-vdW-DF2": [6.3, 6.2, 6.1], "optB88-vdW": [6.2, 6.2, 6.1], "spread": [0.1, 0.0, 0.1]}, "notes_on_the_results": {"doubts": ["The bound molecule has a bond far longer than in the gas (H–H, by 21%), so it's only loosely called whole."]}}}, "co_reactant_on_what_the_precursor_leaves_at_250_C": {"SiO₂": {"the_fragment": "It's the product of O–H* + CoCp(CO)₂ → O–Co(CO)₂* + CpH. The fragment is taken as given. That first reaction has doubts of its own. An atom that is called the face's may be the fragment's.", "cell": "1.45 nm², 105 atoms before the gas, 1×1 k-points and 540 eV", "whole_molecule": {"held_by": "no bond or hydrogen bond, going by distances", "shortest_distances_Å": {"its H to the face's O": 2.82}, "bader_charge_of_the_bound_molecule_e": 0.0, "binding_energy_eV": {"r²SCAN+rVV10": -0.04, "rev-vdW-DF2": -0.03, "optB88-vdW": -0.05, "HSE06-D3(BJ)": -0.05, "ωB97M-V": -0.04, "spread": "0.02 eV"}, "vibrations": "calculated", "desorption": {"log10_prefactor_per_second_at_250_C": 11.8, "log10_rate_constant_per_second": {"r²SCAN+rVV10": [12.4, 12.3, 12.2], "rev-vdW-DF2": [12.5, 12.4, 12.3], "optB88-vdW": [12.3, 12.2, 12.1], "HSE06-D3(BJ)": [12.3, 12.2, 12.1], "ωB97M-V": [12.4, 12.3, 12.2], "spread": [0.2, 0.2, 0.2]}}}, "fastest_reaction_by_r²SCAN+rVV10_at_250_C": {"equation": "Co(CO)₂* + H₂ → Co(CO)(H₂)* + CO", "doubts": ["Some of these results are doubtful; see the notes after them."], "sort": "displacement of the fragment's CO", "the_same_with_the_product_settled_to_a_lower_form_which_the_rates_do_not_use_eV": {"r²SCAN+rVV10": 0.97, "rev-vdW-DF2": 1.66, "optB88-vdW": 1.59, "HSE06-D3(BJ)": 0.47, "ωB97M-V": 0.23, "spread": "1.43 eV (147%)"}, "vibrations": "calculated", "notes_on_the_results": {"doubts": ["Its energy rises all the way to its products, with no transition state.", "Another proposed path, which might be lower, came to nothing in DFT."]}}, "other_reactions": [{"equation": "Co(CO)₂* + H₂ → CoH(CO)₂* + H*, with that H on an atom that held the fragment", "r²SCAN+rVV10": {"top_eV": 0.74, "reaction_energy_eV": 0.19}, "notes_on_the_results": {"doubts": ["At 250 °C its product mostly falls back.", "A path with a saddle 0.14 eV lower was passed over, for its poorer product or its other stages."]}}]}}, "comparison": {"about": "These are calculated steps on ideal slabs, and no forecast of whether or where a film grows, even where the methods agree. A rule that we built on such steps called 22 of 50 published cases of selective deposition rightly (44%), where always saying “no selectivity” gets 25. What follows comes from the same states as the rates above. The precursor's uptake is how often an empty site gains it for at least a second. Where the bound molecule stays that long, every collision is assumed to count, less any that a calculated saddle before that state turns back. Otherwise it's the collisions times the chance of its likeliest reaction that leaves its central atom there. It has a range where a product can fall back or carry that atom off, or where the whole molecule, if it ignored its neighbours, would fill most sites but leaves within a second, as the further step that uses that state up takes a second or no time. Where r²SCAN+rVV10 has a by-product leave within that second, its calculated exit is the further step, and gives no range.", "log10_of_the_precursor's_uptake_on_W(110)_over_that_on_SiO₂": {"rev-vdW-DF2": [18.4, 15.8, 13.9], "optB88-vdW": [14.1, 12.3, 11.0]}, "at_250_C": "By r²SCAN+rVV10, on W(110) the precursor binds by 5.1 eV and stays, and is assumed to be taken up at every collision, which is an upper limit, as any barrier on its way in is left out. On W(110) its bound state already has a bond far longer than in the gas, and so is partly reacted. On SiO₂ the precursor is taken up by reacting (O–H* + CoCp(CO)₂ → O–Co(CO)₂* + CpH), at under 10^-10 s⁻¹. On SiO₂ that reaction may have an easier way than the one that is given, so the rate may be too low. Its calculated uptake is at least tenfold faster on W(110) by all 3 methods."}, "run_times": {"about": "Measured hours of all the calculations that this pair draws on, most of which other records share. A card is a GPU.", "programs": ["dft", "dft", "PET-MAD-S 1.6.0", "dft-python", "simple-dftd3 1.7"], "r²SCAN+rVV10": {"core_hours": 802.95}, "rev-vdW-DF2": {"core_hours": 25.88}, "optB88-vdW": {"core_hours": 36.52}, "HSE06-D3(BJ)": {"core_hours": 52.11, "card_hours": 0.04}, "ωB97M-V": {"core_hours": 272.55, "card_hours": 0.1}, "searches, and other runs": {"core_hours": 217.59, "card_hours": 0.15}}}